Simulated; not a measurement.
{"formula": "Rb2K2Sb2O5", "space_group": "Cm", "property": "effective masses", "method": {"name": "r²SCAN without spin–orbit coupling or phonons, as the bare bands' conductivity masses, averaged over each edge's carriers at 300 K", "program": "The DFT code and BoltzTraP2 26.3.1", "known_error": "We have no test on bands as narrow as its holes', whose masses depend strongly on the functional, and whose real carriers often hop as small polarons, while in our tests the electrons' masses of 12 semiconductors were 8% off HSE06's."}, "notes": ["A carrier's mass is the harmonic mean over directions.", "The distance to the next band is the least at one k-point, among the states within 0.1 eV of the edge.", "Coordinates of k are in the reciprocal axes of the conventional cell.", "The remaining notes are on the crystal's structure and ground state.", "The gap in r²SCAN is typically 20 to 30% too narrow, by our tests."], "values": {"electron_mass_mₑ": 1.5, "electron_masses_by_direction_mₑ": {"at 21° from the normal to the ab plane": 1.3, "along b": 1.5, "at 14° from [10−1]": 2.0}, "electron_density_of_states_mass_mₑ": 3.7, "effective_density_of_conduction_states_at_300_K_per_cm3": 1.8e+20, "conduction_bottom_at": "near k = (0.29, 0.29, −0.49)", "distance_to_the_next_conduction_band_eV": 0.18, "hole_mass_mₑ": 7.2, "hole_masses_by_direction_mₑ": {"at 16° from c": 4.5, "at 16° from the normal to the bc plane": 8.8, "along b": 12}, "hole_density_of_states_mass_mₑ": 7.4, "effective_density_of_valence_states_at_300_K_per_cm3": 5e+20, "valence_top_at": "Γ", "distance_to_the_next_valence_band_eV": 0.23}, "structure": {"cell": {"a": 9.935, "b": 6.543, "c": 7.689, "beta": 97.77}, "sites": [["Rb", "2a", 0, 0, 0], ["Rb", "2a", 0.3282, 0, 0.3594], ["K", "2a", -0.003, 0, 0.5054], ["K", "2a", 0.6607, 0, 0.6454], ["Sb", "2a", 0.3579, 0, 0.8433], ["Sb", "2a", 0.6617, 0, 0.1909], ["O", "2a", 0.5545, 0, 0.9512], ["O", "4b", 0.0803, 0.2756, 0.2969], ["O", "4b", 0.3745, 0.2265, 0.6907]], "relaxed_in": "r²SCAN", "starting_structure": "a calculated one from the Open Quantum Materials Database"}, "ground_state": {"method": "r²SCAN", "program": "dft", "energy_above_hull_meV_per_atom": 14, "magnetic_order": "none"}, "run_times": {"this_property": ["r²SCAN single point with band energies, 2 runs (11 atoms, 36 k-points): 11 s (bands at 1 k-point) and 21 s (bands at 72 k-points) on 4 vCPUs.", "r²SCAN single point with band energies, 4 runs (11 atoms, 36 k-points): from 11 s (bands at 270 k-points) to 28 s (bands at 320 k-points) on 16 vCPUs, summing to 78 s.", "BoltzTraP2, band interpolation and Boltzmann transport (11 atoms, 4 bands, 605 irreducible k-points): 6 s on 4 vCPUs (AMD EPYC).", "Together these used 23 vCPU-minutes."]}}